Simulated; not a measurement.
{"formula": "Rb2PbCeSe4", "space_group": "P2/m", "property": "band gap", "method": {"name": "HSE06, without phonons or spin–orbit coupling, but for the values that name the coupling", "program": "dft", "known_error": "In our three tests on gaps that end in an empty f level, HSE06 without spin–orbit coupling lay 0 to 1.1 eV above the measured optical gap."}, "notes": ["The change that spin–orbit coupling makes to the gap is from HSE06 made self-consistent with it.", "Coordinates of k are in the reciprocal axes of the conventional cell.", "The remaining notes are on the crystal's structure and ground state.", "r²SCAN leaves the 4f electron of trivalent Ce at the Fermi level, which can make an insulator a metal. A partly filled 4f shell has several states in r²SCAN, and a calculation can end in one that is up to 0.1 eV per atom above the lowest."], "caution": "The crystal's structure or ground state is in some doubt; see the notes after the results.", "values": {"band_gap_eV": 1.22, "gap_type": "indirect", "valence_top_at": "zone-boundary point k = (0.5, 0, 0)", "conduction_bottom_at": "zone-boundary point k = (0, 0.5, 0.5)", "least_direct_gap_eV": 1.26, "least_direct_gap_at": "zone-boundary point k = (0, 0.5, 0.5)", "band_gap_with_spin_orbit_eV": 1.12, "least_direct_gap_with_spin_orbit_eV": 1.16}, "structure": {"cell": {"a": 7.585, "b": 4.357, "c": 8.196, "beta": 107.46}, "sites": [["Rb", "1a", 0, 0, 0], ["Rb", "1e", 0.5, 0.5, 0], ["Pb", "1f", 0, 0.5, 0.5], ["Ce", "1g", 0.5, 0, 0.5], ["Se", "2m", 0.2569, 0, 0.703], ["Se", "2n", 0.2826, 0.5, 0.3013]], "relaxed_in": "r²SCAN+rVV10", "starting_structure": "a calculated one from the Alexandria database"}, "ground_state": {"method": "r²SCAN+rVV10", "program": "dft", "energy_above_hull_meV_per_atom": 6, "band_gap_eV": 0.56, "band_gap_with_spin_orbit_eV": 0.41, "magnetic_order": "none"}, "notes_on_the_results": {"notes": ["The coupling changes the ground state's gap by at most a third, and on average narrows its direct gaps by under a third of the least one, so the bands are taken not to be inverted by it.", "The remaining notes are on the crystal's structure and ground state.", "Its Ce comes out tetravalent, with no moment, which is doubtful in a compound without N, O, F or Cl: in our tests Ce was trivalent in all 30 such compounds that had a gap and a measured structure, though most of their formulas ask for that. So the real crystal, if it exists, may have moments on Ce, and then a narrower gap or none, whatever the method's usual error."]}, "run_times": {"this_property": ["HSE06 single point with band energies, 3 runs (8 atoms): from 65 s (16 k-points, bands at 3 k-points) to 2.7 min (54 k-points, bands at 9 k-points) on 16 vCPUs (AMD EPYC), summing to 5.9 min.", "HSE06+SOC single point with band energies (8 atoms, 45 k-points, bands at 3 k-points): 6.0 min on 32 vCPUs (Intel Xeon).", "Together these used 4.8 vCPU-hours."]}}